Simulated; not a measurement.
{"formula": "BaCrO4", "space_group": "Pnma", "property": "band gap", "method": {"name": "HSE06, without phonons or spin–orbit coupling, but for the values that name the coupling", "program": "dft", "known_error": "We have no test on chromates, and in our tests on 35 oxides of other early transition metals with wide gaps, HSE06 lay 1.0 eV above the measured edge of absorption on average."}, "notes": ["The chromate ion also absorbs light below this gap, by an excitation within the ion, so the gap is no edge of absorption.", "Coordinates of k are in the reciprocal axes of the conventional cell."], "structure": {"cell": {"a": 9.103, "b": 5.534, "c": 7.336}, "sites": [["Ba", "4c", 0.1836, 0.25, 0.1557], ["Cr", "4c", 0.0579, 0.25, 0.6939], ["O", "4c", 0.1822, 0.25, 0.5333], ["O", "4c", 0.3907, 0.25, 0.8855], ["O", "8d", 0.0816, 0.0092, 0.8222]], "relaxed_in": "r²SCAN", "starting_structure": "a calculated one from the Materials Project"}, "values": {"band_gap_eV": 4.39, "gap_type": "indirect, but nearly direct", "valence_top_at": "zone-boundary point k = (0.5, 0, 0.5)", "conduction_bottom_at": "Γ", "least_direct_gap_eV": 4.41, "least_direct_gap_at": "Γ", "band_gap_with_spin_orbit_eV": 4.39}, "measured": ["The measured optical gap is 2.63 eV, at an unstated temperature, taken here to be of the form with space group Pnma (quoted by Gawande and Thakare, International Nano Letters, 2013).", "A measured optical gap includes the effect of vibrations, which usually narrow it, by as much as 1 eV in the widest gaps. The exciton's binding lowers it too, and only some calculations include that. It can lie above a calculated one where the gap is indirect or forbidden, or where it is read from a Tauc plot, which depends on the kind of transition that is assumed.", "Measured: band gap 2.63 eV.", "Measured: band gap 2.6 eV.", "Measured: band gap 2.63 eV (powder, UV-visible diffuse reflectance)."], "ground_state": {"method": "r²SCAN", "program": "dft", "energy_above_hull_meV_per_atom": 0, "band_gap_eV": 3.23, "magnetic_order": "none"}, "notes_on_the_results": {"notes": ["Spin–orbit coupling doesn't change the gap in r²SCAN on this structure, and so is taken not to change HSE06's.", "The remaining notes are on the crystal's structure and ground state.", "The crystal's relaxation began in space group P2_12_12_1 with 24 atoms in the primitive cell, and ended within 0.03 Å of the higher symmetry of space group Pnma."]}, "run_times": {"this_property": ["HSE06 single point with band energies (24 atoms, 18 k-points, bands at 6 k-points): 21 s on 16 vCPUs (AMD EPYC).", "r²SCAN+SOC single point with band energies (24 atoms, 24 k-points, with a search for the band edges over many further k-points): 22 s on 16 vCPUs (AMD EPYC).", "Together these used 11 vCPU-minutes.", "Of these, the runs added for a study of the band edges with spin–orbit coupling (methods run: r²SCAN+SOC) used 5.9 vCPU-minutes.", "A calculation may also rest on runs that weren't added for it."]}}